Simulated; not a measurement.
{"formula": "HfZrO4", "space_group": "P4/nbm", "property": "surface energy and band edges", "of": {"face": "(1 1 1)", "termination": "O, with 2 O at 0.14 Å beneath it as cut"}, "method": {"name": "r²SCAN on a slab, with HSE06 for the band edges that are marked so", "program": "dft", "known_error": "In our tests on ten faces, ionisation energies were on average 0.4 eV off in HSE06 and 0.8 in r²SCAN, and up to 1.1 and 1.7 too low (MgO), and seven faces' affinities 0.3 and 0.4 eV off on average, and up to 0.9 and 1.2; the surface energy is untested."}, "notes": ["The band edges are the crystal's own, and leave out the face's states in the gap.", "The slab is bare and stoichiometric. A learned potential (PET-OMat) chose its cut and starting positions, from which r²SCAN relaxed it, with its middle held. A reconstruction may have been missed.", "The values leave out spin–orbit coupling.", "The remaining notes are on the crystal's structure and ground state.", "The gap in r²SCAN is typically 20 to 30% too narrow, by our tests."], "caution": "Some of these results are doubtful; see the notes after them.", "structure": {"origin_choice": 2, "cell": {"a": 5.111, "c": 5.081}, "sites": [["Hf", "2a", 0.25, 0.25, 0], ["Zr", "2d", 0.75, 0.25, 0.5], ["O", "8m", 0.0308, 0.9692, 0.243]], "relaxed_in": "r²SCAN", "starting_structure": "a calculated one from the Alexandria database", "slab": {"atoms": 72, "thickness_A": 17.7, "surface_cell": {"a": 7.21, "b": 7.21, "gamma": 60.2}}}, "values": {"surface_energy_J_per_m2": 1.22, "ionisation_energy_eV": 7.56, "electron_affinity_eV": 3.16, "ionisation_energy_hse06_eV": 8.25, "electron_affinity_hse06_eV": 2.75, "gap_at_face_eV": 3.88, "filled_surface_states_above_valence_top_eV": 0.52, "tensile_surface_stress_averaged_over_directions_N_per_m": 5.1, "outer_atoms_move_out_from_slab_middle_A": {"O": -0.01}}, "ground_state": {"method": "r²SCAN", "program": "dft", "energy_above_hull_meV_per_atom": 49, "magnetic_order": "none"}, "notes_on_the_results": {"notes": ["Relaxed in a learned potential, the crystal itself gains a little by distorting, which may have lowered this surface energy by up to 0.08 J/m².", "The cut breaks 8.9 Hf–O (2.20 Å) and 8.9 Zr–O (2.05 to 2.41 Å) bonds per nm², for the two new faces together.", "The remaining notes are on the crystal's structure and ground state.", "Another structure of this formula, one from the Materials Project in space group I4_1md, lies 11 meV per atom below the crystal."]}, "run_times": {"this_property": ["The learned potential PET-OMat, first guess at the structure, which DFT may not use (12 atoms): 7 s on 4 vCPUs (Intel Xeon).", "The learned potential PET-OMat, screening and relaxations of candidate slabs, 3 runs (at most 128 atoms): from 48 s (1 face) to 5.5 min (12 faces) on 16 vCPUs, summing to 7.5 min.", "r²SCAN relaxation in a fixed cell, 6 runs (cell with vacuum): from 19 s (24 atoms, 16 k-points, 5 steps) to 93 s (96 atoms, 6 k-points, 9 steps) on 16 vCPUs (Intel Xeon), summing to 4.4 min.", "r²SCAN single point, 5 runs (cell with vacuum): from 11 s (48 atoms, 9 k-points) to 77 s (96 atoms, 9 k-points) on 16 vCPUs (Intel Xeon), summing to 2.6 min.", "r²SCAN single point, 7 runs: from 9 s (12 atoms, 81 k-points) to 76 s (36 atoms, 16 k-points, cell with vacuum) on 4 vCPUs (Intel Xeon), summing to 3.0 min.", "r²SCAN single point with band energies, 3 runs (cell with vacuum): from 40 s (36 atoms, 16 k-points, bands at 38 k-points) to 2.1 min (96 atoms, 9 k-points, bands at 20 k-points) on 16 vCPUs (Intel Xeon), summing to 3.7 min.", "r²SCAN single point with band energies, 2 runs (12 atoms, bands at 1 k-point): 5 s (36 k-points) and 6 s (54 k-points) on 4 vCPUs (Intel Xeon).", "HSE06 single point with band energies (12 atoms, 36 k-points, bands at 4 k-points): 17 s on 16 vCPUs (Intel Xeon).", "HSE06 single point, 3 runs (cell with vacuum): from 39 s (24 atoms, 9 k-points) to 1.9 min (60 atoms, 4 k-points) on 16 vCPUs (Intel Xeon), summing to 3.7 min.", "Together these used 6.1 vCPU-hours.", "These runs were for 3 cuts of its faces together."]}}